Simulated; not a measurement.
{"formula": "Sc2CoCu2", "space_group": "I4/mmm", "property": "electric field gradients and quadrupole couplings", "method": {"name": "r²SCAN", "program": "dft", "known_error": "In our tests on 74 crystals, none a known magnet or with a U, 83 quadrupole couplings lay typically 10% from the measured ones, but small ones can be far off, and in four salts with nearly degenerate d orbitals Fe's Mössbauer splittings were mostly 1.6 to 3 times too large."}, "notes": ["The gradients are for atoms at rest. Vzz is the tensor's principal value of largest size. A coupling is the size of eQVzz/h, for the isotope's tabulated quadrupole moment Q (Stone, IAEA, INDC(NDS)-0833, 2021).", "The gradients are those of the magnetic state, whose order, uneven filling of the orbitals or slight distortion can give a site a gradient or an asymmetry that the structure's symmetry forbids. Where it makes a site's atoms differ, the largest is given. An NQR line leaves out the hyperfine field of that order, which would split it.", "The remaining notes are on the crystal's structure and ground state.", "r²SCAN can give a metal moments that are too large, or that the real one lacks, and can choose the wrong order."], "caution": "Some of these results are doubtful; see the notes after them.", "structure": {"cell": {"a": 3.199, "c": 14.799}, "sites": [["Sc", "4e", 0, 0, 0.3974], ["Co", "2a", 0, 0, 0], ["Cu", "4e", 0, 0, 0.21]], "relaxed_in": "r²SCAN", "starting_structure": "a guess, made by putting other elements into another crystal's structure, and relaxing or resizing it with learned potentials"}, "values": {"sites": {"Sc": {"Vzz_1e21_V_per_m2": 0.75, "asymmetry": 0.0, "isotope": "45Sc", "quadrupole_coupling_size_MHz": 3.96, "highest_NQR_line_MHz": 0.849}, "Co": {"Vzz_1e21_V_per_m2": -0.38, "asymmetry": 0.0, "isotope": "59Co", "quadrupole_coupling_size_MHz": 3.81, "highest_NQR_line_MHz": 0.817}, "Cu": {"Vzz_1e21_V_per_m2": -0.1, "asymmetry": 0.0, "Vzz_axis": "along c (towards a neighbouring Sc)", "isotope": "63Cu", "quadrupole_coupling_size_MHz": 0.519, "highest_NQR_line_MHz": 0.26}}}, "ground_state": {"method": "r²SCAN", "program": "dft", "energy_above_hull_meV_per_atom": 0, "magnetic_order": "ferromagnetic", "kind_of_order_is_decided_in_this_method": false}, "notes_on_the_results": {"notes": ["At Cu, a coarser mesh of k-points changes the gradient by 32%.", "By Löwdin's projections, Cu's d orbitals hold 9.74 electrons, and dxy + dx²−y² − (dxz + dyz)/2 − dz² is +0.01, with z along the axis of Vzz. These counts move charge from anions to cations, so they compare only between sites with like neighbours, and to about 0.03 electron. A positive imbalance makes Vzz more positive, but uneven p orbitals, which aren't counted, often outweigh it.", "At Sc and Co, a coarser mesh of k-points may change the gradient by up to a quarter, or by 0.04 × 10²¹ V/m² where it is small.", "The remaining notes are on the crystal's structure and ground state.", "The magnetic order is undecided, since the lowest states are too close to rank with confidence."]}, "run_times": {"this_property": ["r²SCAN single point with electric field gradients (5 atoms, 5,400 k-points, spin-polarised): 65 s on 16 vCPUs (AMD EPYC).", "r²SCAN single point with electric field gradients (5 atoms, 2,352 k-points, spin-polarised): 88 s on 4 vCPUs (AMD EPYC).", "r²SCAN single point (5 atoms, 1,152 k-points, spin-polarised): 63 s on 4 vCPUs (AMD EPYC).", "Together these used 27 vCPU-minutes."]}}